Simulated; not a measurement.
{"material": "amorphous SiO₂/largely crystalline HfO₂ with an oxide layer of 75% Ga and 25% Ba", "family": "dipole layers between amorphous silica and largely crystalline hafnia", "design": {"dopant": "Ga", "codopant": "Ba", "share": 25}, "added_cations_1e14_per_cm2": {"Ba": 1.81, "Ga": 5.44}, "method": "Learned potentials made this structure. NEP89 quenched the two films, and PET-MAD relaxed them, and then, with every mass set to 25 u, melted the middle of the stack at 5000 K, held it at 3200 K for 4.5 ps, cooled it to 1400 K in 9 ps and then to 100 K, and relaxed it. r²SCAN at 500 eV (PAW, Γ point, dipole correction) then relaxed it for up to 12 steps, towards 0.12 eV/Å. Atoms tagged 0 stayed where the potentials put them, and those tagged 2 moved as one body. The undoped stacks' and crystalline oxides' values were calculated beforehand in the DFT code, with the same PAW files. A threshold shift is the vacuum step of a blank, which is the same stack with a layer of HfO₂, less this stack's.", "check_against_measurements": "This method missed its check: for six elements, differences between mean shifts were 0.32 V off, where 0.25 was allowed and predicting no change gives 0.44. That supports a large change's direction, and not its size. The other quantities are unchecked. No measured shift was compared for Ba. No measured shift was compared for Ga.", "limits": "There is no silicon channel, gate metal or fixed charge, and the layer was put at the interface by hand. The potentials have no explicit long-range electrostatics. PET-MAD's energies favour large dipoles more than r²SCAN's do, so it probably exaggerates differences between layers. The slab's free faces can set its gap. The melt's height is fixed by an assumed volume for each oxide, which the added thickness mostly repeats.", "note": "This is one small glass. Its step scatters from glass to glass by 0.6 to 1.2 V, depending on the layer, so only the mean of many is a prediction. A state's shares are as the DFT code divides it among the atoms, and another division would give other shares.", "zero_of_the_shifts": "The blank only adds HfO₂ to HfO₂, which should shift nothing, yet its vacuum step lies 0.26 ± 0.05 V from that of the stack with no layer, for an unknown cause. So the zero of these shifts is unsure by about that much, and those from the blank were mostly more negative than the measured ones.", "threshold_shift_of_all_cells_V": {"mean": -0.39, "standard_error": 0.079, "cells": 128, "mean_from_the_stack_with_no_layer": -0.126}, "r2SCAN": {"vacuum_step_hafnia_less_silica_eV": -1.301, "slab_gap_eV": 4.149, "highest_filled_state_shares": {"Si": 0.01, "O": 0.94, "Hf": 0.01, "Ga": 0.04, "Ba": 0.0}, "lowest_empty_state_shares": {"Si": 0.05, "O": 0.6, "Hf": 0.16, "Ga": 0.13, "Ba": 0.05}, "threshold_shift_V": -0.072, "largest_force_left_eV_per_angstrom": 0.063, "dopants": {"Ba": {"effective_coordination_number": 5.51, "oxygen_bond_angstrom": 2.713, "share_of_its_oxygens_on_Si": 0.62, "share_of_its_oxygens_on_Hf": 0.46}, "Ga": {"effective_coordination_number": 4.06, "oxygen_bond_angstrom": 1.871, "share_of_its_oxygens_on_Si": 0.45, "share_of_its_oxygens_on_Hf": 0.5}}, "Si_O_Si_bridges": 41, "oxygens_on_one_Si": 14, "O_O_bonds": 0}, "structure_from_the_learned_potentials": {"cell_angstrom": [10.5, 10.5, 29.0], "elements": "Si Si Si O Si O Si O O O O Si Si Si Si O O Si O Si Si O O Si O Si O O Si O O Si O Si O Si Si O Si Si Si O O O O O O O O Si O O O O Si O O O O O O O O O O O O O O O O O O Hf Hf O O O O O O O O O Hf O O O O O O O O Hf O O O Hf O Hf O O Hf O Hf Hf Hf O O O Hf O O Hf Hf O O Hf O O Hf Hf O O O Hf Hf O O Hf Hf O Hf O O O O Hf Hf O O Hf O O O Ga O O O Ba O O O Ga O Ga Ba Ga O O Ga O Ga", "tags": "1011110001110111010111011010011010000100011100000101010010010000010101112111121121112221222121112212112211222222221122221121211112112121121212211111111111111111111", "positions_angstrom": [[2.951, 7.452, 11.537], [4.583, 10.281, 6.337], [5.804, 7.726, 11.239], [10.353, 2.156, 11.828], [8.235, 10.221, 16.652], [8.745, 3.652, 10.245], [7.96, 3.932, 8.723], [3.571, 0.845, 5.579], [2.392, 4.998, 7.841], [2.038, 0.925, 12.461], [5.756, 7.008, 9.791], [9.352, 6.121, 13.865], [2.43, 1.911, 6.096], [3.507, 0.891, 11.789], [4.947, 3.332, 10.518], [3.249, 0.636, 10.187], [4.439, 0.126, 7.94], [4.526, 5.321, 12.313], [9.932, 1.533, 7.595], [8.872, 2.205, 11.129], [0.475, 1.086, 12.857], [4.3, 8.36, 11.522], [4.771, 2.489, 9.118], [0.081, 8.534, 12.12], [6.415, 3.884, 10.752], [3.667, 1.329, 8.742], [2.844, 6.833, 10.053], [2.744, 3.464, 5.668], [8.448, 7.494, 6.894], [9.76, 7.482, 13.046], [4.405, 0.382, 13.068], [3.612, 7.319, 6.624], [3.264, 6.279, 12.641], [7.721, 10.218, 6.156], [0.664, 5.128, 5.975], [2.115, 6.365, 8.673], [6.062, 6.389, 8.363], [1.605, 10.101, 17.744], [2.249, 4.91, 6.216], [8.604, 1.15, 8.449], [9.87, 1.815, 5.992], [4.037, 4.62, 10.902], [10.138, 8.328, 10.596], [8.505, 6.282, 10.171], [9.361, 3.34, 5.654], [0.924, 1.578, 5.527], [7.606, 2.42, 8.264], [9.434, 7.773, 8.172], [8.337, 8.736, 5.853], [9.77, 7.097, 9.588], [4.711, 6.505, 7.502], [4.373, 2.315, 11.718], [7.852, 10.403, 7.768], [8.92, 0.998, 10.011], [9.651, 4.77, 6.398], [9.295, 4.494, 7.97], [0.594, 6.217, 9.255], [6.132, 10.405, 5.81], [3.072, 6.178, 5.568], [8.53, 5.015, 12.913], [4.128, 8.732, 6.038], [7.008, 7.414, 7.588], [8.808, 6.131, 6.064], [6.715, 4.896, 8.352], [2.352, 7.602, 7.634], [5.982, 4.916, 16.093], [8.712, 0.802, 5.412], [1.706, 8.294, 12.152], [2.51, 1.845, 7.723], [7.768, 2.041, 12.225], [6.938, 8.714, 11.607], [8.628, 1.098, 15.993], [8.54, 1.525, 23.514], [2.858, 6.503, 19.434], [8.444, 10.328, 19.553], [2.996, 5.413, 15.699], [0.39, 1.515, 14.418], [8.509, 3.276, 21.56], [9.383, 9.85, 17.741], [6.879, 10.356, 17.606], [0.855, 8.511, 23.588], [4.285, 6.847, 18.056], [7.084, 1.398, 19.63], [1.82, 4.683, 19.571], [4.664, 5.013, 22.044], [8.543, 8.518, 23.524], [8.507, 10.265, 21.568], [1.146, 8.128, 16.0], [5.784, 3.267, 21.748], [3.294, 1.518, 23.526], [8.512, 6.776, 21.559], [1.901, 8.312, 19.483], [0.539, 6.77, 21.759], [9.993, 2.596, 15.988], [1.249, 6.319, 17.856], [9.643, 5.122, 19.839], [3.295, 8.509, 23.514], [7.253, 6.767, 23.14], [1.936, 1.502, 19.564], [9.919, 5.022, 22.046], [7.112, 8.604, 19.607], [6.669, 3.213, 18.018], [7.248, 3.271, 23.14], [3.26, 6.747, 21.566], [8.297, 6.85, 19.434], [2.825, 10.228, 19.345], [9.92, 8.516, 22.057], [3.254, 10.27, 21.57], [3.255, 3.258, 21.561], [3.293, 5.004, 23.52], [9.92, 1.519, 22.053], [0.853, 1.52, 23.583], [0.85, 5.019, 23.578], [7.251, 10.269, 23.148], [5.502, 8.551, 18.377], [3.306, 2.304, 15.004], [0.532, 3.269, 21.762], [2.004, 10.265, 23.158], [6.104, 8.514, 23.572], [0.533, 10.266, 21.774], [8.229, 3.242, 19.438], [5.636, 5.082, 18.034], [6.098, 5.018, 23.57], [4.359, 10.254, 17.866], [8.54, 5.026, 23.511], [3.018, 3.09, 19.519], [5.643, 1.525, 18.244], [6.734, 6.992, 17.648], [4.491, 1.546, 19.867], [2.003, 6.761, 23.151], [0.512, 8.412, 17.947], [4.388, 8.628, 19.965], [4.663, 1.518, 22.05], [9.699, 8.513, 19.903], [6.101, 1.524, 23.573], [9.533, 1.51, 19.947], [7.134, 5.16, 19.447], [4.671, 8.513, 22.048], [6.93, 4.175, 14.6], [5.779, 10.268, 21.764], [4.075, 3.228, 17.719], [2.003, 3.265, 23.149], [5.785, 6.763, 21.75], [4.373, 4.954, 19.845], [1.217, 3.482, 16.864], [0.37, 4.671, 18.37], [5.888, 6.275, 12.141], [0.138, 5.646, 14.699], [7.931, 9.001, 15.654], [7.205, 10.419, 13.334], [9.297, 7.084, 17.645], [9.493, 3.425, 17.896], [5.036, 4.258, 13.415], [2.947, 3.676, 16.148], [6.256, 2.296, 14.675], [1.464, 6.332, 15.81], [2.507, 10.279, 15.342], [8.022, 7.275, 16.337], [10.317, 10.06, 12.685], [8.027, 6.352, 14.819], [7.731, 5.091, 11.292], [8.735, 3.733, 15.215], [4.67, 2.322, 13.802]]}, "structure_after_r2SCAN": {"cell_angstrom": [10.5, 10.5, 29.0], "elements": "Si Si Si O Si O Si O O O O Si Si Si Si O O Si O Si Si O O Si O Si O O Si O O Si O Si O Si Si O Si Si Si O O O O O O O O Si O O O O Si O O O O O O O O O O O O O O O O O O Hf Hf O O O O O O O O O Hf O O O O O O O O Hf O O O Hf O Hf O O Hf O Hf Hf Hf O O O Hf O O Hf Hf O O Hf O O Hf Hf O O O Hf Hf O O Hf Hf O Hf O O O O Hf Hf O O Hf O O O Ga O O O Ba O O O Ga O Ga Ba Ga O O Ga O Ga", "tags": "1011110001110111010111011010011010000100011100000101010010010000010101112111121121112221222121112212112211222222221122221121211112112121121212211111111111111111111", "positions_angstrom": [[2.998, 7.359, 11.558], [4.583, 10.281, 6.337], [5.844, 7.673, 11.247], [10.449, 2.067, 11.776], [8.284, 9.957, 16.53], [8.798, 3.642, 10.22], [7.96, 3.932, 8.723], [3.571, 0.845, 5.579], [2.392, 4.998, 7.841], [2.12, 0.782, 12.424], [5.75, 6.974, 9.797], [9.446, 5.97, 13.775], [2.43, 1.911, 6.096], [3.584, 0.794, 11.748], [4.982, 3.289, 10.521], [3.269, 0.59, 10.156], [4.439, 0.126, 7.94], [4.605, 5.243, 12.343], [9.932, 1.533, 7.595], [8.944, 2.228, 11.131], [0.562, 0.983, 12.797], [4.334, 8.283, 11.542], [4.771, 2.489, 9.118], [0.127, 8.44, 12.112], [6.465, 3.824, 10.705], [3.667, 1.329, 8.742], [2.852, 6.762, 10.07], [2.744, 3.464, 5.668], [8.448, 7.494, 6.894], [9.8, 7.388, 13.025], [4.513, 0.25, 12.974], [3.612, 7.319, 6.624], [3.349, 6.209, 12.68], [7.721, 10.218, 6.156], [0.664, 5.128, 5.975], [2.115, 6.365, 8.673], [6.062, 6.389, 8.363], [1.64, 9.868, 17.618], [2.249, 4.91, 6.216], [8.604, 1.15, 8.449], [9.87, 1.815, 5.992], [4.089, 4.573, 10.93], [10.181, 8.287, 10.587], [8.503, 6.271, 10.146], [9.361, 3.34, 5.654], [0.924, 1.578, 5.527], [7.606, 2.42, 8.264], [9.434, 7.773, 8.172], [8.337, 8.736, 5.853], [9.773, 7.077, 9.574], [4.711, 6.505, 7.502], [4.419, 2.241, 11.696], [7.852, 10.403, 7.768], [8.88, 1.001, 10.027], [9.651, 4.77, 6.398], [9.295, 4.494, 7.97], [0.594, 6.202, 9.237], [6.132, 10.405, 5.81], [3.072, 6.178, 5.568], [8.66, 4.886, 12.797], [4.128, 8.732, 6.038], [7.008, 7.414, 7.588], [8.808, 6.131, 6.064], [6.715, 4.896, 8.352], [2.352, 7.602, 7.634], [6.18, 4.638, 15.986], [8.712, 0.802, 5.412], [1.747, 8.187, 12.179], [2.51, 1.845, 7.723], [7.888, 2.146, 12.297], [6.987, 8.653, 11.592], [8.711, 0.827, 15.869], [8.555, 1.245, 23.388], [2.915, 6.251, 19.314], [8.469, 10.054, 19.431], [3.075, 5.168, 15.578], [0.507, 1.362, 14.365], [8.525, 2.996, 21.433], [9.418, 9.56, 17.618], [6.936, 10.11, 17.479], [0.87, 8.231, 23.461], [4.335, 6.577, 17.923], [7.094, 1.107, 19.53], [1.855, 4.439, 19.485], [4.68, 4.733, 21.918], [8.559, 8.237, 23.397], [8.522, 9.984, 21.441], [1.23, 7.892, 15.889], [5.799, 2.986, 21.621], [3.309, 1.238, 23.4], [8.528, 6.495, 21.432], [1.943, 8.057, 19.349], [0.555, 6.489, 21.632], [10.075, 2.331, 15.938], [1.313, 6.061, 17.734], [9.683, 4.867, 19.723], [3.311, 8.228, 23.388], [7.269, 6.486, 23.014], [1.957, 1.25, 19.444], [9.935, 4.741, 21.919], [7.136, 8.338, 19.494], [6.708, 2.93, 17.926], [7.264, 2.991, 23.014], [3.276, 6.467, 21.44], [8.339, 6.588, 19.309], [2.859, 9.986, 19.21], [9.935, 8.236, 21.931], [3.27, 9.99, 21.443], [3.27, 2.977, 21.434], [3.309, 4.724, 23.394], [9.936, 1.239, 21.926], [0.868, 1.239, 23.456], [0.866, 4.739, 23.452], [7.267, 9.988, 23.022], [5.536, 8.28, 18.262], [3.368, 2.085, 14.915], [0.547, 2.989, 21.635], [2.02, 9.984, 23.031], [6.12, 8.234, 23.445], [0.548, 9.986, 21.648], [8.25, 2.957, 19.321], [5.699, 4.809, 17.894], [6.114, 4.737, 23.443], [4.402, 9.977, 17.728], [8.556, 4.745, 23.385], [3.038, 2.838, 19.39], [5.676, 1.252, 18.135], [6.786, 6.74, 17.538], [4.496, 1.266, 19.738], [2.019, 6.48, 23.025], [0.57, 8.162, 17.818], [4.408, 8.337, 19.836], [4.678, 1.238, 21.924], [9.727, 8.239, 19.783], [6.116, 1.244, 23.447], [9.552, 1.227, 19.812], [7.177, 4.897, 19.312], [4.687, 8.232, 21.921], [7.1, 3.916, 14.458], [5.794, 9.988, 21.637], [4.131, 2.982, 17.599], [2.019, 2.985, 23.022], [5.801, 6.483, 21.623], [4.412, 4.684, 19.722], [1.286, 3.242, 16.81], [0.413, 4.428, 18.272], [5.962, 6.204, 12.13], [0.251, 5.468, 14.55], [7.962, 8.755, 15.518], [7.362, 10.386, 13.266], [9.358, 6.82, 17.527], [9.529, 3.171, 17.803], [5.143, 4.138, 13.383], [2.996, 3.442, 16.06], [6.326, 2.073, 14.614], [1.552, 6.099, 15.701], [2.597, 10.026, 15.199], [8.066, 7.042, 16.239], [10.365, 9.973, 12.65], [8.123, 6.109, 14.738], [7.741, 5.069, 11.26], [8.895, 3.48, 15.081], [4.743, 2.179, 13.748]]}, "run_times": ["melt and quench of 2 cells with the learned potential PET-MAD, 64 runs (163 atoms): 2,168 to 7,586 s each on 4 vCPUs (AMD EPYC, Intel Xeon).", "r²SCAN relaxation, 128 runs (163 atoms): 116 to 710 s each on 16 vCPUs (AMD EPYC, Intel Xeon).", "HSE06 single point, 4 runs (163 atoms): 454 to 679 s each on 16 vCPUs (AMD EPYC)."]}